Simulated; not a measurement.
{"formula": "ZrRu6P4", "space_group": "P-6m2", "property": "orbital make-up of the electronic states", "method": {"name": "r²SCAN, with Löwdin's projections of the states", "program": "our DFT code", "known_error": "In our tests on 61 crystals, our DFT code and VASP agreed within 0.05 eV on a centre and 1 point on a share nine times in ten, but another choice of orbitals often changes a share by 10 to 60% of itself, and typically moves a centre by 0.1 eV, or by 0.3 for an early metal's d and 0.7 for a metal's p."}, "notes": ["Our DFT code projects the states on free atoms' orbitals, made orthogonal by Löwdin's method, and our own script averages over energy, so counts and shares are approximate.", "A shell's centre is the mean energy of the middle 80% of its filled states, over all its element's atoms, and its marks are the means around their 10% and 90% points. Its count includes its share of the bonds, so a formally empty shell has one too.", "Energies are from the Fermi level, and states are counted down to −12 eV, or −17 for Zr 4d and P 3p. A shell may have gaps between its marks, so its centre is a mean and needn't be a level. Weight in a distant band can pull a mark far out, and the centre too.", "Densities of states are of both spins, and are converged to about 5%, except beside narrow peaks and in dips. Those at the Fermi level are averaged over about 0.1 eV, so beside a steep edge they take in its tail.", "The rest of the states lies in shells that aren't named, such as most elements' outer s, or in no orbital, as between the atoms. Most metals' empty p shells aren't projected on, so their neighbours' counts and shares take in part of that weight."], "structure": {"cell": {"a": 6.841, "c": 3.707}, "sites": [["Zr", "1a", 0, 0, 0], ["Ru", "3j", 0.5336, 0.4664, 0], ["Ru", "3k", 0.1957, 0.8043, 0.5], ["P", "1c", "1/3", "2/3", 0], ["P", "3k", 0.8109, 0.1891, 0.5]], "relaxed_in": "r²SCAN", "starting_structure": "a calculated one, made by putting other elements into a structure from the Materials Project or the Crystallography Open Database and relaxing it with the learned potential PET-OMat"}, "values": {"filled_shells": {"Zr 4d": {"electrons_per_atom": 2.9, "centre_eV": -3.04, "lower_mark_eV": -7.6, "upper_mark_eV": -0.9}, "Ru 4d": {"electrons_per_atom": 7.3, "centre_eV": -3.04, "lower_mark_eV": -6.3, "upper_mark_eV": -0.9}, "P 3p": {"electrons_per_atom": 3.4, "centre_eV": -5.44, "lower_mark_eV": -7.4, "upper_mark_eV": -2.1}}, "states_at_the_fermi_level_per_eV_per_atom": 0.36, "mean_states_per_eV_per_atom_in_ranges_from_the_fermi_level": {"−1.5 to 0 eV": 0.83, "−0.3 to 0 eV": 0.34, "0 to 0.3 eV": 0.34, "0 to 1.5 eV": 0.47}, "shares_at_the_fermi_level_percent": {"Ru 4d": 77, "P 3p": 11, "Zr 4d": 4, "the rest": 7}, "states_at_the_fermi_level_per_eV_per_atom_of_its_element": {"Zr 4d": 0.18, "Ru 4d": 0.51, "P 3p": 0.11}}, "ground_state": {"method": "r²SCAN", "program": "our DFT code", "energy_above_hull_meV_per_atom": 12, "magnetic_order": "none"}, "notes_on_the_results": {"notes": ["Within 1.5 eV of the Fermi level the density of states, per eV and atom and averaged over about 0.1 eV, is highest (1.36) at −1.05 eV. It stays above half of that from −2.23 to −0.73 eV, which reaches beyond those 1.5 eV. Within 1.5 eV of the Fermi level it is lowest (0.26) at +0.50 eV."]}, "run_times": {"this_property": ["Our DFT code, r²SCAN single point with density of states (11 atoms, 360 k-points, 2,178-point k-mesh for the density of states): 20 s on 16 vCPUs (AMD EPYC)."]}}